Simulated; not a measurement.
{"formula": "Pd3Au2In8", "space_group": "Cmmm", "property": "relaxed structure and formation energy", "method": {"name": "r²SCAN", "program": "dft", "known_error": "On alloys and other crystals with few anions or none in our tests, it missed measured formation enthalpies by 0.05 eV per atom and volumes by 1.5% on average. Its competing phases and elements may have used any of our builds. Put on one zero, their energies agreed within 0.13 meV per atom in nine of ten, but about one magnetic run in fifty ended in another state."}, "notes": ["A learned potential took the relaxation's first steps, and DFT finished it. No distortion of lower symmetry was looked for, except any that an order of spins or orbitals brings, so the crystal may be unstable against one.", "The values with spin–orbit coupling rest on a further run, with no atom moved. All the others leave it out.", "The hull is built from a list of measured and predicted phases of these elements, in the same method. Most of those were relaxed by a learned potential and then loosely by DFT, which in a few left the potential's cell as it was.", "In our tests the cohesive energies of 22 transition metals missed by 0.4 eV per atom on average, and a compound carries its elements' errors in proportion.", "The states at the Fermi level are averaged over about 0.1 eV.", "A label such as Pd1 counts that element's sites, in the structure's order.", "The formation energy is relative to fcc Pd (ferromagnetic in r²SCAN, unlike the real metal; the moments lower that metal by about 10 meV per Pd atom), fcc Au and tetragonal In.", "Our list of phases has no other structure of this formula, so none was compared."], "values": {"formation_energy_eV_per_atom": -0.413, "energy_above_hull_meV_per_atom": 38, "cohesive_energy_eV_per_atom": 3.36, "band_gap_eV": 0.0, "states_at_fermi_level_per_eV_per_atom": 0.32, "unenhanced_sommerfeld_coefficient_mJ_per_K2_per_mol_of_atoms": 0.76, "density_g_per_cm3": 9.8, "volume_Å3_per_atom": 21.27, "magnetic_order": "none", "formation_energy_with_spin_orbit_eV_per_atom": -0.419, "band_gap_with_spin_orbit_eV": 0.0, "states_at_fermi_level_with_spin_orbit_per_eV_per_atom": 0.32, "dimensions_of_bonding": 3, "is_polar": false, "nearest_neighbours_Å": {"Au–In": 2.78, "Pd–In": 2.79}, "neighbours": {"Pd1": "8 In at 2.84 Å, 4 Pd at 3.22 Å and 2 Au at 3.34 Å", "Pd2": "8 In (2 at 2.79, 4 at 2.80 and 2 at 2.82 Å) and 2 Pd at 3.22 Å", "Au": "8 In at 2.78 to 2.90 Å and 1 Pd at 3.34 Å", "In1": "4 Pd (2 at 2.82 and 2 at 2.84 Å), 2 Au at 2.82 Å and 6 In (4 at 3.27, 1 at 3.35 and 1 at 3.36 Å)", "In2": "2 Pd at 2.79 Å, 2 Au at 2.85 Å and 6 In (1 at 3.11, 4 at 3.22 and 1 at 3.35 Å)", "In3": "2 Au at 2.78 and 2.90 Å, 3 Pd (2 at 2.80 and 1 at 2.84 Å) and 6 In at 3.22 to 3.35 Å"}, "lowest_mixture_of_other_formulas": [{"formula": "Pd2In3", "space_group": "P-3m1", "share_of_atoms": 0.577, "formation_energy_eV_per_atom": -0.556, "structure_is_from": "the Materials Project"}, {"formula": "AuIn2", "space_group": "Fm-3m", "share_of_atoms": 0.346, "formation_energy_eV_per_atom": -0.312, "structure_is_from": "the Materials Project"}, {"formula": "AuIn", "space_group": "Cmcm", "share_of_atoms": 0.077, "formation_energy_eV_per_atom": -0.28, "structure_is_from": "our own calculations"}], "energy_above_that_mixture_meV_per_atom": 38}, "structure": {"cell": {"a": 9.179, "b": 13.165, "c": 4.577}, "sites": [["Pd", "2a", 0, 0, 0], ["Pd", "4h", 0.2469, 0, 0.5], ["Au", "4i", 0, 0.2535, 0], ["In", "4j", 0, 0.1277, 0.5], ["In", "4j", 0, 0.382, 0.5], ["In", "8p", 0.246, 0.3771, 0]], "relaxed_in": "r²SCAN", "before_relaxation": {"source": "a calculated one from the Alexandria database", "space_group": "Cmmm", "cell": {"a": 9.219, "b": 13.516, "c": 4.602}, "sites": [["Pd", "2a", 0, 0, 0], ["Pd", "4h", 0.2435, 0, 0.5], ["Au", "4i", 0, 0.2551, 0], ["In", "4j", 0, 0.1291, 0.5], ["In", "4j", 0, 0.3836, 0.5], ["In", "8p", 0.2471, 0.3768, 0]]}}, "notes_on_the_results": {"notes": ["The relaxed crystal is itself among the listed phases, one from Alexandria.", "No lower state came from starting with parallel spins."]}, "run_times": {"relaxation_and_ground_state": ["The learned potential PET-MAD, first guess at the structure, which DFT may not use (13 atoms): 15 s on 4 vCPUs (AMD EPYC).", "r²SCAN single point, 4 runs (13 atoms): from 14 s (120 k-points, light settings) to 25 s (120 k-points, spin-polarised, light settings) on 4 vCPUs (AMD EPYC), summing to 80 s.", "r²SCAN single point (13 atoms, 324 k-points): 11 s on 16 vCPUs (AMD EPYC).", "r²SCAN relaxation, 2 runs (13 atoms): 16 s (128 k-points, 6 steps) and 23 s (324 k-points, 5 steps) on 16 vCPUs (AMD EPYC).", "r²SCAN single point with band energies (13 atoms, 144 k-points, bands at 150 k-points): 19 s on 16 vCPUs (AMD EPYC).", "r²SCAN single point with density of states (13 atoms, 105 k-points, 840-point k-mesh for the density of states): 16 s on 16 vCPUs (AMD EPYC).", "r²SCAN+SOC single point with density of states (13 atoms, 105 k-points, 840-point k-mesh for the density of states): 45 s on 16 vCPUs (AMD EPYC).", "Together these used 41 vCPU-minutes."]}}